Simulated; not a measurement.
{"formula": "CrHfVO6", "space_group": "P4_2nm", "property": "phonon spectrum", "method": {"name": "harmonic phonons by finite displacements in r²SCAN+U", "program": "Our DFT code for the forces and phonopy 4.13 for the interpolation, with our own scripts for the force constants and sums", "known_error": "In our tests of r²SCAN, 11 of 136 crystals with a measured structure had an imaginary mode, and in 7 crystals whose lowest mode was at 20i to 73i cm⁻¹, VASP's lay within 9 cm⁻¹ of it."}, "notes": ["The force constants are from frozen waves at 6 distinct wavevectors, on a superlattice that is at least 9 Å across.", "The LO–TO splitting is from Born charges and ε∞ found by perturbation theory in our DFT code with PBEsol+U, on the crystal as relaxed in PBEsol+U, with a U of 2.8 eV on Cr and 2.4 eV on V, so the longitudinal modes and the highest frequency are less sure than the rest.", "The zone's boundary is listed only where a wave doubles the cell.", "The dispersion's lines are in the reciprocal axes of the conventional cell, and run from Γ up to the wave that doubles the primitive cell. A point with * is interpolated, which is least sure for the lowest branches, and can make a real mode imaginary. At ζ = 0 the longitudinal modes have their shift for that direction. On a superlattice under 10 Å across, a low mode with * can be off by half or more, as one was in our test of HfVGe.", "A negative frequency is an imaginary one.", "The values leave out spin–orbit coupling.", "The remaining notes are on the crystal's structure and ground state.", "In our tests on oxides, the gap in r²SCAN with a U missed measured ones by 0.5 eV on average, and was about as often too wide as too narrow.", "r²SCAN+U can choose the wrong magnetic order, or give one to a crystal that really has none."], "caution": "Some of these results are doubtful; see the notes after them.", "structure": {"cell": {"a": 4.622, "c": 8.989}, "sites": [["Cr", "2a", 0, 0, 0], ["Hf", "2a", 0, 0, 0.3298], ["V", "2a", 0, 0, 0.6632], ["O", "4c", 0.1838, 0.1838, 0.8286], ["O", "4c", 0.1962, 0.1962, 0.5178], ["O", "4c", 0.2081, 0.2081, 0.1627]], "relaxed_in": "r²SCAN+U (U = 1 eV on Cr and 1 eV on V)", "starting_structure": "a calculated one from the Alexandria database"}, "values": {"has_imaginary_modes": true, "most_imaginary_frequency_cm-1": -40, "most_imaginary_at": "M", "highest_frequency_cm-1": 804, "optical_frequencies_at_gamma_cm-1": [-28, -28, 133, 135, 152, 152, 171, 171, 205, 226, 255, 262, 262, 271, 271, 300, 312, 312, 322, 322, 340, 342, 346, 351, 351, 406, 406, 411, 416, 416, 418, 442, 443, 468, 468, 499, 512, 512, 526, 536, 536, 544, 563, 563, 608, 627, 628, 677, 720, 777, 804], "frequencies_at_zone_boundary_cm-1": {"M": [-40, -40, 79, 79, 105, 105, 150, 150, 182, 182, 228, 228, 263, 263, 270, 270, 285, 285, 286, 286, 301, 301, 337, 337, 359, 359, 373, 373, 383, 383, 402, 402, 406, 406, 442, 442, 474, 474, 483, 483, 515, 515, 523, 523, 552, 552, 572, 572, 671, 671, 745, 745, 769, 769], "A": [30, 30, 76, 76, 132, 132, 139, 149, 211, 211, 240, 240, 249, 252, 252, 259, 259, 268, 269, 269, 280, 293, 353, 353, 353, 364, 367, 367, 376, 393, 409, 417, 417, 420, 456, 456, 459, 484, 487, 487, 492, 516, 516, 531, 550, 550, 570, 570, 664, 678, 744, 752, 763, 766], "Z": [33, 33, 64, 64, 106, 106, 137, 137, 162, 162, 191, 191, 239, 239, 252, 252, 266, 266, 304, 304, 310, 310, 334, 334, 350, 350, 396, 396, 397, 397, 430, 430, 432, 432, 468, 468, 469, 469, 509, 509, 535, 535, 541, 541, 562, 562, 612, 612, 635, 635, 712, 712, 792, 792], "X": [69, 69, 103, 103, 127, 127, 180, 180, 191, 191, 210, 210, 241, 241, 252, 252, 275, 275, 306, 306, 317, 317, 328, 328, 353, 353, 378, 378, 380, 380, 410, 410, 438, 438, 451, 451, 473, 473, 513, 513, 518, 518, 553, 553, 595, 595, 605, 605, 647, 647, 722, 722, 766, 766], "R": [76, 76, 100, 100, 133, 133, 169, 169, 196, 196, 222, 222, 236, 236, 264, 264, 266, 266, 296, 296, 303, 303, 310, 310, 344, 344, 373, 373, 404, 404, 408, 408, 443, 443, 464, 464, 490, 490, 495, 495, 520, 520, 552, 552, 596, 596, 605, 605, 644, 644, 737, 737, 750, 750]}, "dispersion_cm-1": {"(ζ, 0, 0)": {"ζ = 0": [-28, -26, 0, 0, 0, 133, 135, 152, 152, 171, 189, 205, 226, 255, 262, 263, 271, 300, 301, 312, 321, 322, 340, 342, 346, 351, 351, 391, 406, 411, 415, 416, 418, 431, 442, 443, 468, 487, 499, 512, 515, 526, 536, 544, 548, 563, 608, 627, 628, 677, 709, 720, 777, 804], "ζ = 1/4*": [47, 53, 70, 97, 112, 120, 153, 163, 166, 175, 185, 214, 233, 247, 262, 263, 279, 292, 305, 307, 314, 322, 328, 334, 340, 356, 363, 388, 397, 402, 407, 428, 428, 435, 441, 443, 465, 484, 504, 516, 520, 521, 531, 554, 565, 574, 612, 617, 644, 666, 704, 729, 764, 793], "ζ = 1/2": [69, 69, 103, 103, 127, 127, 180, 180, 191, 191, 210, 210, 241, 241, 252, 252, 275, 275, 306, 306, 317, 317, 328, 328, 353, 353, 378, 378, 380, 380, 410, 410, 438, 438, 451, 451, 473, 473, 513, 513, 518, 518, 553, 553, 595, 595, 605, 605, 647, 647, 722, 722, 766, 766]}, "(ζ, ζ, 0)": {"ζ = 0": [-28, -26, 0, 0, 0, 133, 135, 152, 152, 171, 189, 205, 226, 255, 262, 263, 271, 300, 301, 312, 321, 322, 340, 342, 346, 351, 351, 391, 406, 411, 415, 416, 418, 431, 442, 443, 468, 487, 499, 512, 515, 526, 536, 544, 548, 563, 608, 627, 628, 677, 709, 720, 777, 804], "ζ = 1/4*": [7, 68, 75, 92, 104, 128, 151, 175, 186, 194, 209, 217, 217, 248, 254, 273, 281, 293, 294, 301, 311, 318, 323, 330, 348, 355, 377, 384, 397, 398, 400, 417, 420, 433, 437, 439, 471, 479, 492, 512, 519, 522, 524, 549, 568, 574, 599, 601, 644, 664, 717, 753, 755, 787], "ζ = 1/2": [-40, -40, 79, 79, 105, 105, 150, 150, 182, 182, 228, 228, 263, 263, 270, 270, 285, 285, 286, 286, 301, 301, 337, 337, 359, 359, 373, 373, 383, 383, 402, 402, 406, 406, 442, 442, 474, 474, 483, 483, 515, 515, 523, 523, 552, 552, 572, 572, 671, 671, 745, 745, 769, 769]}, "(0, 0, ζ)": {"ζ = 0": [-28, -28, 0, 0, 0, 133, 135, 152, 152, 171, 171, 205, 255, 262, 262, 271, 271, 272, 300, 312, 312, 322, 322, 340, 342, 351, 351, 406, 406, 410, 416, 416, 418, 442, 443, 468, 468, 499, 512, 512, 526, 536, 536, 544, 563, 563, 608, 611, 628, 638, 692, 720, 779, 804], "ζ = 1/4*": [12, 12, 37, 37, 77, 131, 131, 142, 144, 183, 183, 188, 258, 258, 259, 264, 267, 267, 274, 310, 310, 329, 329, 329, 350, 350, 370, 400, 400, 407, 423, 424, 424, 440, 451, 468, 468, 488, 511, 511, 533, 536, 536, 544, 563, 563, 608, 612, 631, 637, 699, 719, 783, 801], "ζ = 1/2": [33, 33, 64, 64, 106, 106, 137, 137, 162, 162, 191, 191, 239, 239, 252, 252, 266, 266, 304, 304, 310, 310, 334, 334, 350, 350, 396, 396, 397, 397, 430, 430, 432, 432, 468, 468, 469, 469, 509, 509, 535, 535, 541, 541, 562, 562, 612, 612, 635, 635, 712, 712, 792, 792]}}, "density_of_states": {"bin_width_cm-1": 50, "percent_of_modes": [1, 5, 6, 6, 7, 11, 10, 8, 10, 8, 8, 7, 3, 2, 4, 4, 0], "percent_imaginary": 0.2}, "mean_frequency_cm-1": null, "zero_point_energy_meV_per_atom": null, "vibrational_entropy_J_per_K_mol_atoms": null, "isochoric_heat_capacity_J_per_K_mol_atoms": null}, "ground_state": {"method": "r²SCAN+U", "program": "our DFT code", "energy_above_hull_meV_per_atom": 95, "magnetic_order": "ferromagnetic"}, "notes_on_the_results": {"notes": ["There are imaginary modes at 2 of the 6 wavevectors that were calculated. The lowest calculated mode is 40i cm⁻¹ at M. It has 74% of its kinetic energy on Hf and 22% on V, and moves the atoms mostly perpendicular to c. So the crystal would distort at 0 K, unless zero-point motion prevents it. Heat can make such a structure stable, which harmonic phonons can't show.", "The optical frequencies at Γ are without the shift of the longitudinal modes, which takes none above the highest.", "The sums over the modes don't count as values, since they need every mode to be real. With every imaginary mode, which is 0.2% of all, taken as a real one of the same size, the sums over the zone give a mean frequency of 382 cm⁻¹, a zero-point energy of 71.0 meV per atom, and at 298 K an entropy of 17.6 and a heat capacity of 18.5 J/(K·mol of atoms). The lowest gap in the spectrum runs from 678 to 692 cm⁻¹.", "The forces are those of its calculated ferromagnetic order at 0 K."]}, "run_times": {"this_property": ["Our DFT code, r²SCAN+U single point, 75 runs (spin-polarised): from 51 s (18 atoms, 512 k-points) to 9.7 min (36 atoms, 256 k-points) on 16 vCPUs, summing to 5.9 h.", "Our DFT code, PBEsol+U single point, 3 runs (18 atoms, spin-polarised): from 18 s (75 k-points) to 34 s (192 k-points) on 4 vCPUs (Intel Xeon), summing to 86 s.", "Our DFT code, PBEsol+U relaxation (18 atoms, 100 k-points, spin-polarised, 7 steps): 14 s on 16 vCPUs (AMD EPYC).", "Our DFT code, PBEsol+U single point with band energies (18 atoms, 192 k-points, bands at 73 k-points, spin-polarised): 31 s on 16 vCPUs (Intel Xeon).", "Our DFT code, PBEsol+U single point with band energies, 2 runs (18 atoms, 192 k-points, spin-polarised): 27 s (bands at 6 k-points) and 34 s (bands at 12 k-points) on 4 vCPUs (Intel Xeon).", "Our DFT code, PBEsol+U DFPT permittivity and Born charges with their ground state (18 atoms, 128 k-points, further k-points of its own for the field's response, spin-polarised): 49 s on 16 vCPUs (AMD EPYC).", "phonopy, phonon spectrum and thermal properties from given force constants (18 atoms): 5 s on 4 vCPUs (Intel Xeon).", "phonopy, phonon density of states from given force constants (18 atoms): 2 s on 4 vCPUs (Intel Xeon).", "phonopy, phonon dispersion from given force constants (18 atoms): 2 s on 4 vCPUs (Intel Xeon).", "Together these used 95 vCPU-hours."]}}